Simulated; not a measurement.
{"formula": "Zr3Te2", "space_group": "I4/mmm", "property": "surface energy and work function", "of": {"face": "(0 0 1)", "termination": "Te, with Zr at 1.25 Å beneath it as cut"}, "method": {"name": "r²SCAN+rVV10 on a slab", "program": "dft", "known_error": "In our r²SCAN tests, work functions were 0.2 eV too low on average and up to 0.7 (37 faces of 16 crystals), and five elements' mean surface energies within 21% of measurement; compounds' are untested."}, "notes": ["The surface stress is rough: in our test on one face of a metal, it went from 0.8 to 1.9 N/m with the mesh and the thickness.", "Layers, chains or molecules can stay where the learned potential left them, with forces under the limit, so the outer atoms' moves are unsure.", "The cut breaks no bond between nearest neighbours.", "The slab is bare and stoichiometric. A learned potential (PET-OMat) chose its cut and starting positions, from which r²SCAN+rVV10 relaxed it. A reconstruction may have been missed, and no other thickness was tried.", "The values leave out spin–orbit coupling."], "structure": {"cell": {"a": 3.754, "c": 18.174}, "sites": [["Zr", "2a", 0, 0, 0], ["Zr", "4e", 0, 0, 0.4018], ["Te", "4e", 0, 0, 0.1668]], "relaxed_in": "r²SCAN+rVV10", "starting_structure": "a calculated one from the Alexandria database", "slab": {"atoms": 10, "thickness_A": 18.2, "surface_cell": {"a": 3.75, "b": 3.75, "gamma": 90.0}}}, "values": {"surface_energy_J_per_m2": 0.23, "cleavage_energy_meV_per_A2": 28.5, "work_function_eV": 4.21, "tensile_surface_stress_averaged_over_directions_N_per_m": 0.1, "outer_atoms_move_out_from_slab_middle_A": {"Te": 0.01}}, "ground_state": {"method": "r²SCAN+rVV10", "program": "dft", "energy_above_hull_meV_per_atom": 43, "magnetic_order": "none"}, "run_times": {"this_property": ["The learned potential PET-OMat, first guess at the structure, which DFT may not use (5 atoms): 8 s on 4 vCPUs (AMD EPYC).", "The learned potential PET-OMat, screening and relaxations of candidate slabs (at most 112 atoms, 13 faces): 3.4 min on 16 vCPUs (AMD EPYC).", "r²SCAN+rVV10 relaxation in a fixed cell (10 atoms, 100 k-points, cell with vacuum, 4 steps): 12 s on 16 vCPUs (AMD EPYC).", "r²SCAN+rVV10 single point, 2 runs: 30 s (10 atoms, 225 k-points, cell with vacuum) and 45 s (5 atoms, 1,800 k-points) on 4 vCPUs (AMD EPYC).", "Together these used 62 vCPU-minutes."]}}